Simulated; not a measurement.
{"formula": "Ca2Ni3CuSn4", "space_group": "P-4m2", "property": "relaxed structure and formation energy", "method": {"name": "r²SCAN", "program": "dft", "known_error": "On alloys and other crystals with few anions or none in our tests, it missed measured formation enthalpies by 0.05 eV per atom and volumes by 1.5% on average. Its competing phases and elements may have used any of our builds. Put on one zero, their energies agreed within 0.13 meV per atom in nine of ten, but about one magnetic run in fifty ended in another state."}, "notes": ["A learned potential took the relaxation's first steps, and DFT finished it. No distortion of lower symmetry was looked for, except any that an order of spins or orbitals brings, so the crystal may be unstable against one.", "The values with spin–orbit coupling rest on a further run, with no atom moved. All the others leave it out.", "The hull is built from a list of measured and predicted phases of these elements, in the same method. Most of those were relaxed by a learned potential and then loosely by DFT, which in a few left the potential's cell as it was.", "In our tests the cohesive energies of 22 transition metals missed by 0.4 eV per atom on average, and a compound carries its elements' errors in proportion.", "The states at the Fermi level are averaged over about 0.1 eV.", "A label such as Ni1 counts that element's sites, in the structure's order.", "The formation energy is relative to fcc Ca, ferromagnetic fcc Ni, fcc Cu and grey Sn.", "Our list of phases has no other structure of this formula, so none was compared.", "r²SCAN puts grey tin, the reference for Sn, about 0.1 eV per atom too far below white tin, the metal (against the real difference in Mehl et al., arXiv:2010.07168). So a metal's formation energy can be about 0.1 eV too high for each Sn atom, as our fit to measured intermetallics also finds, with a wide scatter. That changes its energy above the hull only where elemental Sn is a competing phase."], "structure": {"cell": {"a": 4.404, "c": 10.28}, "sites": [["Ca", "2g", 0, 0.5, 0.2425], ["Ni", "1a", 0, 0, 0], ["Ni", "2g", 0, 0.5, 0.6278], ["Cu", "1b", 0.5, 0.5, 0], ["Sn", "1c", 0.5, 0.5, 0.5], ["Sn", "1d", 0, 0, 0.5], ["Sn", "2g", 0, 0.5, 0.8714]], "relaxed_in": "r²SCAN", "before_relaxation": {"source": "a calculated one from the Alexandria database", "space_group": "P-4m2", "cell": {"a": 4.414, "c": 10.515}, "sites": [["Ca", "2g", 0, 0.5, 0.2429], ["Ni", "1a", 0, 0, 0], ["Ni", "2g", 0, 0.5, 0.6299], ["Cu", "1b", 0.5, 0.5, 0], ["Sn", "1c", 0.5, 0.5, 0.5], ["Sn", "1d", 0, 0, 0.5], ["Sn", "2g", 0, 0.5, 0.8705]]}}, "values": {"formation_energy_eV_per_atom": -0.377, "energy_above_hull_meV_per_atom": 31, "cohesive_energy_eV_per_atom": 3.88, "band_gap_eV": 0.0, "states_at_fermi_level_per_eV_per_atom": 0.48, "unenhanced_sommerfeld_coefficient_mJ_per_K2_per_mol_of_atoms": 1.13, "density_g_per_cm3": 6.62, "volume_Å3_per_atom": 19.94, "magnetic_order": "none", "formation_energy_with_spin_orbit_eV_per_atom": -0.376, "band_gap_with_spin_orbit_eV": 0.0, "states_at_fermi_level_with_spin_orbit_per_eV_per_atom": 0.48, "dimensions_of_bonding": 3, "is_polar": false, "nearest_neighbours_Å": {"Ni–Sn": 2.5, "Cu–Sn": 2.57, "Ca–Ni": 3.33}, "neighbours": {"Ca": "6 Ni (2 at 3.33 and 4 at 3.39 Å), 2 Cu at 3.33 Å and 8 Sn (4 at 3.33 and 4 at 3.44 Å) [1 more Sn at 3.81 Å]", "Ni1": "4 Sn at 2.57 Å, 4 Cu at 3.11 Å and 4 Ca at 3.33 Å", "Ni2": "5 Sn (1 at 2.50 and 4 at 2.56 Å) and 4 Ca at 3.39 Å", "Cu": "4 Sn at 2.57 Å, 4 Ni at 3.11 Å and 4 Ca at 3.33 Å", "Sn1 and Sn2": "4 Ni at 2.56 Å, 4 Sn at 3.11 Å and 4 Ca at 3.44 Å [distorted cuboctahedron]", "Sn3": "3 Ni (1 at 2.50 and 2 at 2.57 Å), 2 Cu at 2.57 Å and 4 Ca at 3.33 Å [1 more Ca at 3.81 Å]"}, "lowest_mixture_of_other_formulas": [{"formula": "Ni3Sn2", "space_group": "Pnma", "share_of_atoms": 0.5, "formation_energy_eV_per_atom": -0.215, "structure_is_from": "the Materials Project"}, {"formula": "Ca3CuSn3", "space_group": "C2/m", "share_of_atoms": 0.467, "formation_energy_eV_per_atom": -0.644, "structure_is_from": "Alexandria"}, {"formula": "Cu", "share_of_atoms": 0.033}], "energy_above_that_mixture_meV_per_atom": 31}, "notes_on_the_results": {"notes": ["No lower state came from starting with parallel or opposed spins."]}, "run_times": {"relaxation_and_ground_state": ["The learned potential PET-OMat, first guess at the structure, which DFT may not use (10 atoms): 12 s on 4 vCPUs (AMD EPYC).", "r²SCAN single point, 9 runs (10 atoms): from 12 s (200 k-points, light settings) to 28 s (432 k-points) on 4 vCPUs (AMD EPYC), summing to 2.8 min.", "r²SCAN single point, 3 runs (20 atoms, spin-polarised, light settings): from 25 s (100 k-points) to 27 s (98 k-points) on 16 vCPUs (AMD EPYC), summing to 77 s.", "r²SCAN relaxation, 2 runs (10 atoms): 13 s (196 k-points, 5 steps) and 18 s (432 k-points, 4 steps) on 16 vCPUs (AMD EPYC).", "r²SCAN single point with band energies (10 atoms, 256 k-points, bands at 115 k-points): 18 s on 16 vCPUs (AMD EPYC).", "r²SCAN single point with density of states (10 atoms, 147 k-points, 1,176-point k-mesh for the density of states): 18 s on 16 vCPUs (AMD EPYC).", "r²SCAN+SOC single point with density of states (10 atoms, 147 k-points, 1,176-point k-mesh for the density of states): 49 s on 16 vCPUs (AMD EPYC).", "Together these used 64 vCPU-minutes."]}}